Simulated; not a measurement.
{"fragment": "Mo(HF)N", "formula": "MoHNF", "face": "β-Mo₂N(001)", "about": "Part of a network of reactions for the thermal atomic layer deposition of Mo2N on itself. The slab was cut from the crystal at rev-vdW-DF2's lattice (a = 4.244, c = 7.987 Å), and is 10.3 Å thick, with its lowest 67% of atoms held and Mo and N outermost. In rev-vdW-DF2 it had the lowest surface energy of 12 endings with the film's own formula, of 8 low-index faces that aren't polar, each in its smallest cell. In rev-vdW-DF2's tests of this slab with Cl, CO and an adatom, a finer k-mesh than the energies' moved an energy of adsorption by up to 0.03 eV (1.3%), a wider cell (where the site was the same) by 0.01 eV (0.4%), and more held layers by 0.01 eV (0.6%), where the percentages are of those energies' mean size. In rev-vdW-DF2 3.5% of the bulk crystal's phonon modes are imaginary, down to 125i cm⁻¹, so it may distort, though this slab didn't. By that functional's static energies this ending would take up more N wherever the film is stable, so a lone fragment here binds to a face that would probably be partly covered. Vibrations are taken on a rigid slab, so by the reduced mass the stretch of a bond to one of its N, other than H's, can be a quarter or more too low. The film is taken to be this form of the crystal, though it may grow in another, or be amorphous.", "method": "Plane-wave PAW DFT. rev-vdW-DF2 made the structures and vibrations, from starts that learned potentials proposed, and r²SCAN+rVV10, optB88-vdW and RPBE are single points on those structures. optB88-vdW is close kin to rev-vdW-DF2, so their agreement shows little, and RPBE has no dispersion, so it binds large fragments too weakly. A star marks what is adsorbed. Each fragment is alone in its cell on a clean face, where a film that grows is crowded and rough. Energies are electronic, with no zero-point energy unless they say so. The slab is Mo72N36, with its lowest 72 atoms held, in a cell of 1.08 nm² by 27.5 Å, with a dipole correction. Its k-mesh is 2×2 shifted for structures and 3×3 shifted for energies, which are extrapolated from a Gaussian smearing of 0.2 eV. Each energy had a search for lower electronic states. rev-vdW-DF2's also tested for a magnet, and the other methods have spin only where it found one. Free molecules and solids were relaxed in rev-vdW-DF2 too, in cells and meshes of their own, and each method has one cutoff for them and the slab. Atoms count as bonded within 1.22 times the sum of their covalent radii plus 0.1 Å, and hollows of different stacking aren't told apart. Wavenumbers are with the slab held still, so by the reduced mass the stretch of a bond to one of its atoms is too low, by up to about half where that atom is much the lighter.", "search": "The learned potential PET-MAD relaxed 112 starts, which were made by docking it at random sites. It then tried 64 changes to the lowest. Another learned potential relaxed 144 more starts. DFT relaxed 5 of the proposed structures.", "known_errors": ["Against 9 binding energies of H, O and small molecules on Ru, Rh and Ir, derived from measurements, the mean absolute error was 0.33 eV (29% of the mean size) in rev-vdW-DF2, 0.49 (43%) in r²SCAN+rVV10, 0.33 (29%) in optB88-vdW and 0.29 (25%) in RPBE. In rev-vdW-DF2, all of them were too strong. RPBE's error is mostly that of NH₃ and two alkanes, which it binds too weakly or not at all. In rev-vdW-DF2, 7 differences between them of over 0.2 eV (0.61 on average) were 25% off, and 100% had the right sign. So rev-vdW-DF2 missed our pass mark (0.2 eV and 25%, with differences under 50% off and 85% right in sign). Trends between faces are barely tested. No measured case had a halogen, a precursor or a large ligand, or was on Mo or a compound.", "In all 26 whole reactions that were checked against tabulated enthalpies (of metal halides, carbonyls and RuO₄), all four methods put the way from the gaseous precursor to the film too far uphill, by a mean 1.6 to 1.9 eV a molecule (47% to 57% of the mean size). Their spread doesn't show this error, and how it's shared among the steps is unknown.", "A random 75 early fragments were searched again, about three times as hard and from another seed. In rev-vdW-DF2 that found a state over 0.1 eV lower (3% of a mean formation energy) in 6 of them, by at most 0.8 eV. The larger ones among them had had about 50 to 65 starts on PET-MAD, where later ones have 112."], "first_starts_that_became_something_else_on_PET-MAD": {"MoHNF*": 17, "MoNF* + H*": 10, "Mo(NH)F*": 9, "Mo(NH)* + F*": 1, "others": 1}, "formation_energy_eV": {"reaction": "Mo(solid) + HF(g) + NH3(g) → Mo(HF)N* + 1.5 H2(g)", "rev-vdW-DF2": 0.59, "r²SCAN+rVV10": 0.61, "optB88-vdW": 0.45, "RPBE": 1.32, "range": "0.87 eV, 117% of their mean size (0.16 eV without RPBE)", "signs": "agree"}, "in_rev-vdW-DF2": {"bonded": "Mo to 4 Mo; N to 2 Mo", "bonds_to_the_slab_Å": {"Mo1–Mo(s)": [2.44, 2.52, 3.01, 3.11], "N4–Mo(s)": [2.07, 2.11]}, "own_bonds_Å": {"Mo1–F2": 2.25, "F2–H3": 1.03, "Mo1–N4": 1.83}, "bader_charge_e": -0.56, "bader_charges_e": {"Mo1": 0.79, "F2": -0.72, "H3": 0.53, "N4": -1.16}, "work_function_eV": {"clean": 4.15, "with_it": 4.29}, "d_band_centre_of_the_bonded_atoms_when_clean_eV": -0.3, "largest_move_of_a_slab_atom_Å": 0.22, "wavenumbers_cm-1": "65 94 133 159 179 228 328 435 480 655 732 2265", "poses_and_their_eV_above_it_on_the_structures_mesh": [["Mo to 4 Mo; N to 2 Mo", 0.0], ["Mo to 4 Mo; N to 2 Mo", 0.06]], "structure_Å": "Mo1 0.00 0.00 1.50; F2 1.48 0.85 2.96; H3 1.60 1.45 2.13; N4 -1.82 -0.04 1.34; Mo(s) -2.17 -1.45 -0.20; Mo(s) 0.80 1.44 -0.30; Mo(s) -2.10 1.34 -0.18; Mo(s) 0.73 -1.68 -0.23"}, "doubts": ["Some of these results are doubtful; see the notes after them."], "notes_on_the_results": {"doubts": ["In DFT 1 of its 5 starts didn't stay whole, and the lowest of those became MoHNF*, so this minimum may be a high and short-lived one, whose energy is no guide to how strongly the face binds it."]}, "run_times": ["a search for a fragment's poses with the learned potential PET-MAD (112 atoms): 1,350 s on 16 vCPUs (Intel Xeon).", "relaxations with a learned potential, and not DFT (112 atoms): 25 s on one shared H100.", "rev-vdW-DF2 relaxation of a slab, 6 runs (108 to 112 atoms): 56 to 311 s each on 16 vCPUs (AMD EPYC, Intel Xeon).", "rev-vdW-DF2 single point on a slab, with a search for lower electronic states, 3 runs (108 to 112 atoms): 31 to 1,487 s each on 16 vCPUs (AMD EPYC, Intel Xeon).", "r²SCAN+rVV10 single point on a slab, with a search for lower electronic states, 2 runs (108 to 112 atoms): 227 to 689 s each on 16 vCPUs (AMD EPYC, Intel Xeon).", "optB88-vdW single point on a slab, with a search for lower electronic states, 2 runs (108 to 112 atoms): 95 to 205 s each on 16 vCPUs (Intel Xeon).", "RPBE single point on a slab, with a search for lower electronic states, 2 runs (108 to 112 atoms): 122 to 136 s each on 16 vCPUs (AMD EPYC, Intel Xeon).", "rev-vdW-DF2 force constants of an adsorbate by finite differences in the DFT code (112 atoms): 508 s on 16 vCPUs (AMD EPYC)."]}